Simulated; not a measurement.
{"formula": "RbAgBeBr4", "space_group": "P2_1/m", "property": "band gap", "method": {"name": "HSE06, without phonons or spin–orbit coupling, but for the values that name the coupling", "program": "dft"}, "notes": ["Coordinates of k are in the reciprocal axes of the conventional cell."], "values": {"band_gap_eV": 4.36, "gap_type": "indirect", "valence_top_at": "zone-boundary point k = (0.5, 0, −0.5)", "conduction_bottom_at": "Γ", "least_direct_gap_eV": 4.41, "least_direct_gap_at": "Γ", "band_gap_with_spin_orbit_eV": 4.34}, "structure": {"cell": {"a": 6.264, "b": 7.236, "c": 9.143, "beta": 109.01}, "sites": [["Rb", "2e", 0.2231, 0.25, 0.4186], ["Ag", "2e", 0.3117, 0.25, 0.9709], ["Be", "2e", 0.6828, 0.25, 0.8061], ["Br", "2e", 0.8356, 0.25, 0.624], ["Br", "2e", 0.9285, 0.25, 0.0365], ["Br", "4f", 0.4575, 0.0077, 0.7776]], "relaxed_in": "r²SCAN+rVV10", "starting_structure": "a calculated one from the Alexandria database"}, "ground_state": {"method": "r²SCAN+rVV10", "program": "dft", "energy_above_hull_meV_per_atom": 20, "band_gap_eV": 3.57, "magnetic_order": "none"}, "notes_on_the_results": {"notes": ["The gap with spin–orbit coupling is HSE06's, less the 0.02 eV that the coupling takes from the gap in r²SCAN on this structure."], "on_the_method": {"known_error": "In our tests on ten ionic halides to which it gave 4 to 6 eV, HSE06 was 1.1 to 2.6 eV narrower than the measured band gap."}}, "run_times": {"this_property": ["HSE06 single point with band energies (14 atoms, 18 k-points, bands at 7 k-points): 18 s on 16 vCPUs (Intel Xeon).", "r²SCAN single point, 2 runs (14 atoms): 15 s (24 k-points) and 39 s (96 k-points) on 4 vCPUs (Intel Xeon).", "r²SCAN single point with band energies, 2 runs (14 atoms, 24 k-points): 10 s (bands at 85 k-points) and 10 s (bands at 36 k-points) on 16 vCPUs.", "r²SCAN+SOC single point with band energies (14 atoms, 24 k-points, with a search for the band edges over many further k-points): 25 s on 16 vCPUs (Intel Xeon).", "Together these used 20 vCPU-minutes.", "Of these, the runs added for a study of the band edges with spin–orbit coupling (methods run: r²SCAN, r²SCAN+SOC) used 16 vCPU-minutes.", "A calculation may also rest on runs that weren't added for it."]}}